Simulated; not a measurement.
{"formula": "Ho6Co2Al", "space_group": "Immm", "property": "surface energy and work function", "of": {"face": "(0 1 1)", "termination": "half a plane of Al, with Ho at 0.44 Å beneath it as cut"}, "method": {"name": "r²SCAN on a slab", "program": "our DFT code", "known_error": "In our r²SCAN tests on four faces of Fe and Ni, work functions were 0.25 to 1.0 eV too low, and Fe's mean surface energy matched measurement; other magnets' are untested."}, "notes": ["The slab was started in the crystal's magnetic order, and no other was tried at the face.", "The surface stress is rough: in our test on one face of a metal, it went from 0.8 to 1.9 N/m with the mesh and the thickness.", "The moments are sizes, for each element's outermost atoms, however deep those lie. Each is within a sphere whose radius is about 0.4 of its atom's shortest bond, so a change in that bond at the face changes the value by that alone.", "The cut leaves half of one plane on each side, and a face that ends in a whole plane can have very different values.", "The cut breaks 22.4 Ho–Ho (3.40 to 3.59 Å), 9.6 Ho–Al (3.19 to 3.63 Å), 9.6 Ho–Co (2.91 to 3.22 Å) and 1.6 Co–Co (3.22 Å) bonds per nm², for the two new faces together.", "The slab is bare and stoichiometric. A learned potential (PET-OMat) chose its cut and starting positions, from which r²SCAN relaxed it. A reconstruction may have been missed, and no other thickness was tried.", "The remaining notes are on the crystal's structure and ground state.", "Ho is calculated as trivalent, with its 4f electrons held in the core, so their moment and levels are left out. Its PAW file is pslibrary's, regenerated with an added f projector that was set by agreement with VASP.", "r²SCAN puts the magnetic metals Cr, Fe and Co too low in energy beside many of their compounds, so one that has been made can seem unstable, most of all where that element is among its competing phases."], "caution": "The crystal's structure or ground state is in some doubt; see the notes after the results.", "values": {"surface_energy_J_per_m2": 1.24, "work_function_eV": 3.24, "tensile_surface_stress_averaged_over_directions_N_per_m": 1.0, "outer_atoms_move_out_from_slab_middle_A": {"Al": -0.35}, "moment_within_spheres_of_topmost_atoms_μB": {"Co": {"least": 0.24, "greatest": 0.65}}, "their_moment_within_spheres_in_the_crystal_μB": {"Co": 0.72}}, "structure": {"cell": {"a": 9.165, "b": 9.508, "c": 9.811}, "sites": [["Ho", "8l", 0, 0.3017, 0.2381], ["Ho", "8m", 0.1878, 0, 0.1743], ["Ho", "8n", 0.2827, 0.3186, 0], ["Co", "4g", 0, 0.1694, 0], ["Co", "4i", 0, 0, 0.3871], ["Al", "2b", 0, 0.5, 0.5], ["Al", "2d", 0.5, 0, 0.5]], "relaxed_in": "r²SCAN", "starting_structure": "a calculated one from the Open Quantum Materials Database", "slab": {"atoms": 72, "thickness_A": 13.7, "surface_cell": {"a": 9.16, "b": 13.66, "gamma": 90.0}}}, "ground_state": {"method": "r²SCAN", "program": "our DFT code", "energy_above_hull_meV_per_atom": 7, "magnetic_order_without_4f_moments": "antiferromagnetic"}, "notes_on_the_results": {"notes": ["Another cut of this face gives 1.25 J/m², as the mean of its two sides.", "The remaining notes are on the crystal's structure and ground state.", "DFT often gives a metal weak moments, outside its 4f shells, that the real one lacks, so this one's may not be real."]}, "run_times": {"this_property": ["The learned potential PET-OMat, first guess at the structure, which DFT may not use (36 atoms): 10 s on 4 vCPUs (Intel Xeon).", "The learned potential PET-OMat, screening and relaxations of candidate slabs, 4 runs: from 73 s (at most 96 atoms, 1 face) to 5.2 min (at most 96 atoms, 7 faces) on 16 vCPUs (AMD EPYC), summing to 11 min.", "Our DFT code, r²SCAN relaxation in a fixed cell, 5 runs (72 atoms, spin-polarised, cell with vacuum): from 13 min (12 k-points, 5 steps) to 24 min (16 k-points, 9 steps) on 16 vCPUs (Intel Xeon), summing to 91 min.", "Our DFT code, r²SCAN single point, 8 runs (spin-polarised): from 5.3 min (36 atoms, 300 k-points) to 45 min (72 atoms, 24 k-points, cell with vacuum) on 16 vCPUs (Intel Xeon), summing to 2.9 h.", "Together these used 73 vCPU-hours.", "These runs were for 5 cuts of its faces together."]}}